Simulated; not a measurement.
{"formula": "Hg2SiS4", "space_group": "I-42m", "property": "spin–orbit splittings at the band edges", "method": {"name": "r²SCAN with spin–orbit coupling", "program": "dft", "known_error": "In our tests on 11 semiconductors with no atom heavier than tellurium, r²SCAN's split-off energies were typically 5% under the measured ones (in Carrier and Wei, arXiv:cond-mat/0403409), while its gaps are usually too narrow, and its spin splittings have had only one test against measurement (Sakano et al., arXiv:1205.3005)."}, "notes": ["The bands, and so the gap, were made self-consistent with spin–orbit coupling, with no atom moved.", "Coordinates of k are in the reciprocal axes of the conventional cell.", "The remaining notes are on the crystal's structure and ground state.", "The gap in r²SCAN+rVV10 is typically 20 to 30% too narrow, by our tests."], "structure": {"cell": {"a": 5.848, "c": 9.899}, "sites": [["Hg", "4d", 0, 0.5, 0.25], ["Si", "2a", 0, 0, 0], ["S", "8i", 0.2278, 0.2278, 0.1008]], "relaxed_in": "r²SCAN+rVV10", "starting_structure": "a calculated one, made by putting other elements into a structure from the Materials Project or the Crystallography Open Database and relaxing it with the learned potential PET-OMat"}, "values": {"r²SCAN_gap_without_the_coupling_eV": 1.59, "r²SCAN_gap_with_the_coupling_eV": 1.59, "valence_top_at": "near k = (0.47, 0.47, 0)", "conduction_bottom_at": "Γ", "valence_spin_splitting_meV": 19, "valence_spin_splitting_coefficient_α_eV_Å": 0.23, "conduction_spin_splitting_meV": 0, "conduction_spin_splitting_coefficient_α_eV_Å": 0.12}, "ground_state": {"method": "r²SCAN+rVV10", "program": "dft", "energy_above_hull_meV_per_atom": 12, "magnetic_order": "none"}, "notes_on_the_results": {"notes": ["Without the coupling, neither edge is a threefold level that lies clear of the other bands, so no split-off energy is given.", "Spins at the valence edge: the band's two branches lie 19 meV apart. The edge lies 0.047 Å⁻¹ from the zone-boundary point k = (0.5, 0.5, 0), where time reversal makes them meet, and 6.6 meV higher than the band there. Near that point they part by 2αk, with a linear coefficient α of 0.23 eV Å along [1 1 0], 0.09 along [1 −1 0], and next to nothing at right angles to both. The spins mix Rashba's pattern with Dresselhaus's. Their component along any one axis makes up at most 87% of their squared length, with each direction of k weighted by its splitting squared. The points that are equivalent to it, or nearly, have other axes, and over them all the share is 50%. Rashba's pattern makes up 17% of the spins' squared length, with the same weights.", "Spins at the conduction edge: the band's two branches lie within 1 meV of each other. Near Γ they part by 2αk, with a linear coefficient α of 0.12 eV Å across [0 0 1] and next to nothing along it. The spins turn the opposite way to k as k goes round the point, in Dresselhaus's pattern. Their component along any one axis makes up at most 50% of their squared length, with each direction of k weighted by its splitting squared. Rashba's pattern makes up 0% of the spins' squared length, with the same weights."]}, "run_times": {"this_property": ["r²SCAN single point, 2 runs (7 atoms): 4 s (75 k-points) and 6 s (245 k-points) on 4 vCPUs (AMD EPYC).", "r²SCAN single point with band energies, 2 runs (7 atoms, 75 k-points): 5 s (bands at 14 k-points) and 13 s (bands at 60 k-points) on 4 vCPUs (AMD EPYC).", "r²SCAN+SOC single point with band energies (7 atoms, 75 k-points, with a search for the band edges over many further k-points): 21 s on 16 vCPUs (Intel Xeon).", "Together these used 7.5 vCPU-minutes."]}}